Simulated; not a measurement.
{"formula": "C12H13NO3", "space_group": "P2_1", "property": "band gap", "method": {"name": "HSE06, without phonons or spin–orbit coupling, but for the values that name the coupling", "program": "dft", "known_error": "In our tests on crystals of molecules or rare-gas atoms, HSE06's gap was 2 to 4.6 eV narrower than our G₀W₀'s and 3.8 narrower than one measured band gap, though 0.3 above one edge of absorption."}, "notes": ["HSE06's band edges were sought on its k-mesh, at points where the ground state's bands lie at or near their edges, and where its own levels pointed to a narrower gap. So a place that symmetry doesn't fix is usually taken from those bands, and is only rough.", "Coordinates of k are in the reciprocal axes of the conventional cell."], "structure": {"cell": {"a": 8.174, "b": 5.08, "c": 12.363, "beta": 99.88}, "sites": [["C", "2a", 0.0275, 0, 0.1281], ["C", "2a", 0.132, 0.7226, 0.6283], ["C", "2a", 0.1581, 0.6807, 0.5217], ["C", "2a", 0.1869, 0.8838, 0.104], ["C", "2a", 0.2034, 0.9383, 0.6878], ["C", "2a", 0.2542, 0.8565, 0.4727], ["C", "2a", 0.2786, 0.7986, 0.3587], ["C", "2a", 0.3, 0.1134, 0.6393], ["C", "2a", 0.3247, 0.0747, 0.532], ["C", "2a", 0.3454, 0.1619, 0.0149], ["C", "2a", 0.3446, 0.9568, 0.1872], ["C", "2a", 0.4104, 0.1969, 0.1353], ["H", "2a", -0.0112, 0.8942, 0.1961], ["H", "2a", 0.0711, 0.4768, 0.9425], ["H", "2a", 0.0405, 0.2091, 0.1488], ["H", "2a", 0.055, 0.5864, 0.6644], ["H", "2a", 0.1036, 0.5131, 0.475], ["H", "2a", 0.1747, 0.6713, 0.0938], ["H", "2a", 0.1853, 0.9708, 0.7717], ["H", "2a", 0.3048, 0.1918, 0.3231], ["H", "2a", 0.3547, 0.2827, 0.685], ["H", "2a", 0.3593, 0.3787, 0.1636], ["H", "2a", 0.4001, 0.2132, 0.4953], ["H", "2a", 0.4326, 0.7954, 0.1888], ["H", "2a", 0.455, 0.7138, 0.8502], ["O", "2a", 0.2207, 0.9843, 0.9997], ["O", "2a", 0.2646, 0.5722, 0.3204], ["O", "2a", 0.3875, 0.2726, 0.9379], ["N", "2a", 0.3164, 1.0029, 0.2979]], "relaxed_in": "r²SCAN+rVV10", "starting_structure": "a measured one from the Crystallography Open Database"}, "values": {"band_gap_eV": 4.8, "gap_type": "indirect, but nearly direct", "valence_top_at": "zone-boundary point k = (0, 0.5, 0.5)", "conduction_bottom_at": "near k = (0, 0.43, 0.5)", "least_direct_gap_eV": 4.81, "least_direct_gap_at": "near k = (0, 0.47, 0.5)", "band_gap_with_spin_orbit_eV": 4.8}, "ground_state": {"method": "r²SCAN+rVV10", "program": "dft", "energy_above_hull_meV_per_atom": 158, "band_gap_eV": 4.04, "magnetic_order": "none"}, "notes_on_the_results": {"notes": ["At their nearest, the two edges' k-points lie 0.08 Å⁻¹ apart.", "Spin–orbit coupling doesn't change the gap in r²SCAN on this structure, and so is taken not to change HSE06's.", "The remaining notes are on the crystal's structure and ground state.", "Its volume ends 5% smaller than in the measured structure from which it began. The calculation leaves out thermal and zero-point expansion."]}, "run_times": {"this_property": ["HSE06 single point with band energies (58 atoms, 12 k-points, bands at 11 k-points): 21 s on 16 vCPUs (AMD EPYC).", "r²SCAN single point, 2 runs (58 atoms): 8 s (18 k-points) and 11 s (80 k-points) on 16 vCPUs.", "r²SCAN single point with band energies, 6 runs (58 atoms, 18 k-points): from 9 s (bands at 30 k-points) to 30 s (bands at 62 k-points) on 16 vCPUs, summing to 91 s.", "r²SCAN+SOC single point with band energies (58 atoms, 18 k-points, with a search for the band edges over many further k-points): 86 s on 16 vCPUs (AMD EPYC).", "Together these used 58 vCPU-minutes.", "Of these, the runs added for a study of the band edges with spin–orbit coupling (methods run: r²SCAN, r²SCAN+SOC) used 52 vCPU-minutes.", "A calculation may also rest on runs that weren't added for it."]}}